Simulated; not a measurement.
{"material": "amorphous Ti₃₅Zr₃₃Si₃₂ oxide", "family": "amorphous high-κ oxides", "design": {"base": "Zr", "second": "Ti", "second_percent": 35, "third": "Si", "third_percent": 32, "fourth": null, "fourth_percent": 0, "nitrogen": 0}, "nominal_atomic_percent": {"O": 66.67, "Si": 10.67, "Ti": 11.67, "Zr": 11.0}, "method": "One cell of this glass, which learned potentials quenched from the melt and DFT then relaxed. One cell's values scatter about the glass's. Springs kept the hot anions from pairing. So fast a quench leaves more disorder than a real glass has, and the composition may really crystallise or unmix. VASP then calculated the cells in r²SCAN+rVV10 at one k-point, without spin. A cell counts as relaxed if no force is over 0.15 eV/Å. A learned potential proposes how the ions follow a strain or a field, and directions in which it slides are pinned. That can leave one cell's modulus a fifth too high. The moduli are Voigt's averages, an upper bound. Neighbours are counted within 1.32 times the cation's usual distance to its three nearest anions, and their means are over the cations. The mean bond length averages each kind of bond's median. The formation energy is from the elements' crystals and molecules, whose runs had their own cutoff and k-meshes, with no correction. The electrons' responses are plain r²SCAN's. The spectrum is of independent electrons on a finer mesh, with the empty bands raised by HSE06's shift. Tauc's line is fitted where α is 30,000 to 200,000 per cm, and no gap is given where it ends well below the cells' lowest transitions. The index is at 633 nm, from ε∞ in a finite field, with that spectrum's dispersion.", "check_against_measurements": {"summary": "Against measurements on dense films and bulk glasses of oxides and oxynitrides, this method's mean error, and its root-mean-square error in a change, were: density 1% low and 5% (45 cases); Young's modulus 18% low and 21% (29 cases); index 1% high and 3% (34 cases); dielectric constant κ 3% low and 37% (76 cases); Tauc gap 13% low and 23% (31 cases, and 1 with no value). Over amorphous materials of all sorts, they were 1% high and 2% for 50 bond lengths, and 1% high and 13% for 53 coordination numbers. No formation energy or thermal conductivity was compared.", "properties": {"density": {"bar": "met", "least_change_taken_as_resolved": "12%"}, "Young's modulus": {"bar": "missed, with an error in a change of 21% (23% among films), against a bar of 11% and 64% for predicting no change", "least_change_taken_as_resolved": "26%"}, "refractive index": {"bar": "missed, with an error in a change of 4.1% among films, against a bar of 3.5% and 19% for predicting no change", "least_change_taken_as_resolved": "7%"}, "dielectric constant κ": {"bar": "missed, with an error in a change of 37% (45% among films), against a bar of 15% and 90% for predicting no change", "least_change_taken_as_resolved": "57%"}, "Tauc gap": {"bar": "missed, with an error in a change of 23%, against a bar of 9% and 39% for predicting no change", "least_change_taken_as_resolved": "26%"}, "mean bond length": {"bar": "missed, with an error in a change of 2.7% among films, against a bar of 2% and 22% for predicting no change", "least_change_taken_as_resolved": "4%"}, "mean coordination number": {"bar": "missed, with an error in a change of 13% (15% among films), against a bar of 10% and 69% for predicting no change", "least_change_taken_as_resolved": "17%"}}}, "known_limit": "In the comparison with measurements, five of nine films with much La or Zr had a calculated κ of 1.6 to 1.8 times the measured one, though two of LaLuO₃ had a third too little. So a rise in κ that comes from adding either may not be real.", "atoms_in_the_cell": {"O": 64, "Si": 10, "Ti": 11, "Zr": 11}, "density_g_per_cm3": 3.815, "youngs_modulus_gpa": 102.357, "mean_coordination": 5.031, "mean_bond_length_angstrom": 1.928, "formation_energy_ev_per_atom": -3.262, "bulk_modulus_gpa": 79.498, "shear_modulus_gpa": 39.815, "failures": [], "structure_from_the_learned_potential": {"cubic_cell_side_angstrom": 10.741, "positions_angstrom": {"O": [[4.003, 2.491, 6.963], [2.951, 0.133, 8.38], [9.406, 9.577, 10.554], [7.111, 10.442, 0.7], [10.03, 10.366, 7.381], [0.106, 9.228, 3.42], [6.589, 2.402, 1.395], [4.742, 0.369, 5.039], [9.347, 2.328, 6.892], [5.72, 9.414, 2.705], [1.081, 9.318, 9.438], [2.027, 2.936, 4.834], [3.179, 8.546, 3.181], [7.491, 9.63, 8.873], [7.815, 2.102, 4.414], [5.292, 4.779, 9.616], [4.229, 7.752, 1.057], [1.523, 5.12, 6.349], [7.649, 10.485, 6.131], [5.3, 6.487, 2.54], [2.212, 0.216, 3.901], [6.712, 5.831, 0.413], [4.338, 2.26, 10.098], [4.138, 9.66, 10.24], [2.395, 9.851, 6.257], [1.575, 2.552, 2.042], [1.986, 5.901, 2.844], [4.3, 0.749, 1.329], [0.027, 7.224, 5.417], [1.98, 0.487, 0.634], [8.341, 1.202, 9.622], [8.258, 10.166, 3.138], [7.845, 4.041, 9.362], [10.513, 4.297, 7.95], [4.941, 9.451, 7.114], [2.126, 3.928, 9.306], [10.18, 0.696, 1.907], [1.27, 1.514, 6.881], [3.803, 5.422, 7.376], [5.274, 7.843, 4.479], [2.685, 7.319, 5.665], [0.997, 6.49, 9.163], [0.352, 1.334, 9.466], [6.093, 4.064, 3.527], [10.254, 6.424, 2.667], [3.151, 6.106, 10.37], [3.797, 5.108, 4.755], [7.212, 6.458, 8.631], [7.41, 8.033, 6.513], [8.884, 5.897, 6.539], [3.923, 2.376, 3.001], [8.549, 4.268, 2.219], [9.457, 6.714, 0.065], [9.7, 7.897, 8.245], [0.942, 5.115, 0.673], [10.091, 0.671, 4.57], [6.324, 5.582, 6.346], [4.087, 4.354, 1.475], [1.088, 7.717, 0.862], [10.09, 3.057, 0.207], [7.693, 8.07, 1.727], [10.188, 4.344, 4.762], [7.912, 6.289, 3.934], [3.101, 8.107, 8.306]], "Si": [[1.738, 5.303, 10.022], [6.843, 5.239, 9.619], [7.208, 9.54, 2.038], [4.692, 8.072, 2.77], [8.084, 10.465, 10.155], [9.889, 10.499, 3.217], [7.44, 6.484, 7.03], [0.878, 6.346, 1.759], [3.401, 9.472, 7.542], [2.998, 5.801, 6.044]], "Ti": [[10.355, 8.119, 10.084], [4.867, 2.537, 1.203], [3.511, 0.528, 10.283], [9.649, 6.028, 4.524], [0.836, 0.151, 8.235], [2.719, 1.028, 2.402], [8.709, 1.18, 5.62], [8.523, 9.273, 7.482], [0.376, 1.746, 0.761], [7.437, 3.105, 2.902], [4.756, 5.92, 0.757]], "Zr": [[5.875, 9.6, 5.411], [5.896, 5.797, 4.438], [1.774, 8.762, 4.538], [8.373, 6.243, 1.668], [0.001, 6.282, 7.345], [2.743, 8.193, 10.259], [0.421, 3.298, 6.222], [3.937, 3.75, 8.442], [2.724, 4.047, 3.258], [3.037, 1.276, 5.696], [9.369, 2.827, 9.082]]}}, "structure_relaxed_by_dft": {"cubic_cell_side_angstrom": 10.726, "positions_angstrom": {"O": [[4.013, 2.507, 6.93], [2.962, 0.125, 8.367], [9.377, 9.564, 10.548], [7.075, 10.429, 0.705], [10.017, 10.341, 7.378], [0.075, 9.216, 3.441], [6.609, 2.382, 1.351], [4.721, 0.352, 5.011], [9.334, 2.323, 6.88], [5.711, 9.402, 2.745], [1.074, 9.302, 9.408], [2.008, 2.925, 4.804], [3.175, 8.543, 3.188], [7.462, 9.626, 8.85], [7.759, 2.127, 4.422], [5.269, 4.815, 9.611], [4.236, 7.744, 1.059], [1.535, 5.092, 6.359], [7.63, 10.469, 6.123], [5.298, 6.462, 2.528], [2.188, 0.221, 3.89], [6.719, 5.815, 0.42], [4.358, 2.271, 10.088], [4.175, 9.644, 10.217], [2.377, 9.836, 6.253], [1.592, 2.547, 2.011], [1.99, 5.934, 2.872], [4.329, 0.751, 1.336], [0.05, 7.224, 5.424], [2.004, 0.465, 0.623], [8.317, 1.206, 9.616], [8.235, 10.192, 3.143], [7.821, 4.04, 9.331], [10.489, 4.29, 7.929], [4.94, 9.414, 7.066], [2.126, 3.919, 9.311], [10.183, 0.701, 1.906], [1.28, 1.522, 6.884], [3.818, 5.42, 7.381], [5.261, 7.784, 4.479], [2.695, 7.304, 5.671], [0.979, 6.478, 9.173], [0.341, 1.325, 9.455], [6.056, 4.049, 3.424], [10.232, 6.437, 2.672], [3.134, 6.115, 10.369], [3.787, 5.081, 4.75], [7.194, 6.468, 8.612], [7.418, 8.016, 6.476], [8.884, 5.894, 6.523], [3.917, 2.371, 3.009], [8.558, 4.249, 2.22], [9.436, 6.702, 0.085], [9.671, 7.876, 8.248], [0.954, 5.115, 0.711], [10.062, 0.717, 4.571], [6.341, 5.524, 6.329], [4.058, 4.348, 1.454], [1.084, 7.727, 0.865], [10.098, 3.066, 0.198], [7.682, 8.07, 1.754], [10.189, 4.365, 4.74], [7.888, 6.266, 3.926], [3.099, 8.091, 8.302]], "Si": [[1.731, 5.295, 10.029], [6.834, 5.248, 9.603], [7.189, 9.542, 2.051], [4.682, 8.045, 2.774], [8.054, 10.449, 10.144], [9.873, 10.51, 3.226], [7.433, 6.469, 7.008], [0.879, 6.364, 1.778], [3.407, 9.447, 7.519], [3.002, 5.781, 6.047]], "Ti": [[10.324, 8.097, 10.075], [4.878, 2.542, 1.217], [3.553, 0.529, 10.281], [9.634, 6.041, 4.526], [0.849, 0.138, 8.226], [2.722, 1.017, 2.392], [8.662, 1.197, 5.614], [8.509, 9.262, 7.468], [0.386, 1.739, 0.738], [7.43, 3.087, 2.867], [4.75, 5.904, 0.748]], "Zr": [[5.877, 9.577, 5.359], [5.87, 5.748, 4.428], [1.759, 8.727, 4.544], [8.342, 6.234, 1.696], [0.007, 6.268, 7.346], [2.747, 8.198, 10.248], [0.418, 3.281, 6.191], [3.937, 3.738, 8.434], [2.701, 4.043, 3.231], [3.035, 1.279, 5.679], [9.353, 2.821, 9.063]]}}, "run_times": ["melt and quench on the learned potential PET-MAD-S 1.6 (with VASP's single points, to correct its pressure), 6 runs (96 to 102 atoms): 3,944 to 8,823 s each on 4 vCPUs (AMD EPYC, Intel Xeon).", "r²SCAN+rVV10 relaxation in VASP, 6 runs (96 to 102 atoms): 359 to 9,798 s each on 16 vCPUs (AMD EPYC, Intel Xeon).", "r²SCAN response to a field in VASP, 4 runs (96 to 102 atoms): 942 to 2,407 s each on 16 vCPUs (AMD EPYC, Intel Xeon).", "r²SCAN+rVV10 force constants in VASP, 4 runs (96 to 102 atoms): 300 to 1,232 s each on 16 vCPUs (AMD EPYC, Intel Xeon).", "r²SCAN+rVV10 elastic constants in VASP, 5 runs (96 to 102 atoms): 818 to 1,726 s each on 16 vCPUs (AMD EPYC, Intel Xeon).", "HSE06 levels in VASP, 4 runs (96 to 102 atoms): 186 to 260 s each on 16 vCPUs (AMD EPYC, Intel Xeon).", "r²SCAN optical spectrum in VASP, 4 runs (96 to 102 atoms): 861 to 1,072 s each on 16 vCPUs (AMD EPYC).", "r²SCAN response to a field in VASP (again, by damped steps, as the Born charges had missed their sum rule) (102 atoms): 4,706 s on 16 vCPUs (Intel Xeon).", "r²SCAN+rVV10 elastic constants in VASP, with no result: 1,553 s on 16 vCPUs (AMD EPYC)."]}